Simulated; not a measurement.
{"formula": "MgSc2MoO6", "space_group": "P1", "property": "magnetic ordering temperature, exchange couplings and magnons", "method": {"name": "r²SCAN+U (U = 2.7 eV on Mo) fit to collinear orders' energies, with a classical Monte Carlo", "program": "The DFT code and UppASD 6.0.2", "known_error": "On oxides and fluorides with a U it was mostly too low, and came within a quarter of the measured ordering temperature for 7 of 9 in our first test but only 1 of 11 in a second, where it gave 0.1 to 2 times the measured one, and it was far too high for a ferromagnetic iodide."}, "notes": ["The couplings are from the energies of collinear orders, with the relaxed crystal held. 20 runs were made, in cells of up to 40 atoms. The k-meshes have 24 to 60 points.", "The magnons are from linear spin-wave theory without anisotropy.", "The Curie–Weiss temperature is much rougher than an ordering temperature, and can have the wrong sign where couplings compete.", "A coupling's neighbours are the number of such pairs that an atom of its first site has, on average.", "With the same couplings, quantum spins S would have mean-field and Curie–Weiss temperatures (S + 1)/S times as large as these classical ones.", "With a U the couplings and magnons may still be too strong. Classical spins order too low, which can hide that in the temperature.", "The remaining notes are on the crystal's structure and ground state.", "The gap in r²SCAN+U may be too narrow, but a U on Mo or W can also open a gap in a crystal that is really a metal.", "r²SCAN+U can choose the wrong magnetic order, or give one to a crystal that really has none."], "structure": {"cell": {"a": 5.254, "b": 5.256, "c": 5.57, "alpha": 117.36, "beta": 90.37, "gamma": 119.53}, "sites": [["Mg", "1a", 0, 0, 0], ["Sc", "1a", 0.2052, 0.4234, 0.6326], ["Sc", "1a", 0.7142, 0.4241, 0.1383], ["Mo", "1a", 0.5073, 0.0109, 0.5181], ["O", "1a", 0.1089, 0.505, 0.3098], ["O", "1a", 0.3007, 0.1933, 0.8045], ["O", "1a", 0.3989, 0.1902, 0.3172], ["O", "1a", 0.6018, 0.91, 0.8107], ["O", "1a", 0.7853, 0.9049, 0.3196], ["O", "1a", 0.8987, 0.5106, 0.8154]], "relaxed_in": "r²SCAN+U (U = 2.7 eV on Mo)", "starting_structure": "a calculated one from the Alexandria database"}, "values": {"neel_temperature_K": 10, "mean_field_temperature_K": 14, "curie_weiss_temperature_K": -5.4, "model_keeps_the_order": true, "magnon_bandwidth_meV": 4.8, "fastest_magnon_speed_km_per_s": 1.9, "slowest_magnon_speed_km_per_s": 0.84, "mean_spins_with_what_they_induce_μB": {"Mo": 2.0}, "chief_couplings": [{"pair": "Mo–Mo", "distance_Å": 5.25, "neighbours": 2, "spins": "opposed", "J_meV": -0.93}, {"pair": "Mo–Mo", "distance_Å": 5.25, "neighbours": 2, "spins": "parallel", "J_meV": 0.29}, {"pair": "Mo–Mo", "distance_Å": 5.29, "neighbours": 2, "spins": "opposed", "J_meV": 0.08}, {"pair": "Mo–Mo", "distance_Å": 5.57, "neighbours": 2, "spins": "parallel", "J_meV": 0.28}, {"pair": "Mo–Mo", "distance_Å": 5.63, "neighbours": 2, "spins": "opposed", "J_meV": -0.5}, {"pair": "Mo–Mo", "distance_Å": 5.63, "neighbours": 2, "spins": "opposed", "J_meV": 0.08}, {"pair": "Mo–Mo", "distance_Å": 7.63, "neighbours": 2, "spins": "parallel", "J_meV": 0.01}]}, "ground_state": {"method": "r²SCAN+U", "program": "dft", "energy_above_hull_meV_per_atom": 53, "magnetic_order": "antiferromagnetic"}, "notes_on_the_results": {"notes": ["They are fitted to E = −Σ J e·e over pairs of unit vectors, so a positive J favours parallel spins. There are 7 couplings, out to 7.6 Å, which take in those of longer bonds. The fit misses the energies by 0.00 meV per spin, where those energies span 4.0 meV per spin.", "All of one atom's couplings add up to: Mo +3.69 meV. In such a sum each counts as positive where it favours this order. In the model, parallel spins lie 2.5 meV per spin above this order, with the structure held.", "In the model this order is stable against every small turn, so no spiral, canting or other order lies lower."]}, "run_times": {"this_property": ["r²SCAN+U single point, 20 runs (spin-polarised): from 11 s (20 atoms, 48 k-points) to 48 s (40 atoms, 3×3×3 k-mesh) on 16 vCPUs (AMD EPYC), summing to 7.8 min.", "UppASD, classical Heisenberg Monte Carlo temperature scan with the model's ground state and spin waves (2 spins and 14 couplings per cell, supercells of some thousands of spins): 16 s on 16 vCPUs (Intel Xeon).", "Together these used 2.2 vCPU-hours."]}}